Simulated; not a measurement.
{"formula": "EuPd2In7", "space_group": "I4/mmm", "property": "Bader charges", "method": {"name": "r²SCAN, with Bader's analysis of the density", "program": "our DFT code", "known_error": "In our tests on over 100 crystals, our DFT code's and VASP's mean charges of an element differed by 0.01 e in the median, and by about 0.3 e at most, in perchlorates, where our DFT code's match a calculation with all the electrons."}, "notes": ["Sites are numbered by element in the order of the structure's list, and are given only where an element's atoms differ by 0.05 e or more.", "A Bader charge is not an oxidation state: in a salt it's usually smaller, and in an alloy it also counts how the atoms share the space.", "Our own script averages the atoms' charges, and gives any maximum of the density on a bond between two like atoms of a non-metal or metalloid to those atoms.", "Electrons between the atoms, as in an electride, count as an atom's unless the density has a maximum there.", "The remaining notes are on the crystal's structure and ground state.", "r²SCAN puts Eu's filled 4f levels too high, which narrows the gap of a compound of divalent Eu or closes it, and its volume can be 5% too small.", "r²SCAN can choose the wrong magnetic order in a metal."], "structure": {"cell": {"a": 4.632, "c": 21.783}, "sites": [["Eu", "2a", 0, 0, 0], ["Pd", "4e", 0, 0, 0.1742], ["In", "2b", 0, 0, 0.5], ["In", "4d", 0, 0.5, 0.25], ["In", "8g", 0, 0.5, 0.1073]], "relaxed_in": "r²SCAN", "starting_structure": "a calculated one, made by putting other elements into a structure from the Materials Project or the Crystallography Open Database and relaxing it with the learned potential PET-OMat"}, "values": {"mean_charges_e": {"Eu": 1.14, "Pd": -0.91, "In": 0.1}, "charges_of_unlike_sites_e": {"In1": -0.41, "In2": 0.43, "In3": 0.06}, "mean_basin_volumes_Å3": {"Eu": 19.8, "Pd": 22.2, "In": 24.2}}, "ground_state": {"method": "r²SCAN", "program": "our DFT code", "energy_above_hull_meV_per_atom": 7, "magnetic_order": "antiferromagnetic"}, "run_times": {"this_property": ["Our DFT code, r²SCAN single point with Bader charges (20 atoms, 256 k-points, spin-polarised): 7.1 min on 16 vCPUs (Intel Xeon)."]}}